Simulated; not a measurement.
{"formula": "Cu8SeS5", "space_group": "F-43m", "property": "relaxed structure and formation energy", "method": {"name": "r²SCAN", "program": "dft", "known_error": "On compounds other than oxides and halides in our tests, it missed measured formation enthalpies by 0.06 eV per atom and volumes by 1.6% on average. Its competing phases and elements may have used any of our builds. Put on one zero, their energies agreed within 0.13 meV per atom in nine of ten, but about one magnetic run in fifty ended in another state."}, "notes": ["A learned potential took the relaxation's first steps, and DFT finished it. No distortion of lower symmetry was looked for, except any that an order of spins or orbitals brings, so the crystal may be unstable against one.", "The hull is built from a list of measured and predicted phases of these elements, in the same method. Most of those were relaxed by a learned potential and then loosely by DFT, which in a few left the potential's cell as it was.", "In our tests the cohesive energies of 22 transition metals missed by 0.4 eV per atom on average, and a compound carries its elements' errors in proportion.", "The states at the Fermi level are averaged over about 0.1 eV.", "A label such as Cu1 counts that element's sites, in the structure's order.", "The formation energy is relative to fcc Cu, trigonal Se and orthorhombic S₈.", "Our list of phases has no other structure of this formula, so none was compared."], "values": {"formation_energy_eV_per_atom": -0.198, "energy_above_hull_meV_per_atom": 65, "cohesive_energy_eV_per_atom": 3.66, "band_gap_eV": 0.0, "states_at_fermi_level_per_eV_per_atom": 0.26, "unenhanced_sommerfeld_coefficient_mJ_per_K2_per_mol_of_atoms": 0.62, "density_g_per_cm3": 5.34, "volume_Å3_per_atom": 16.6, "magnetic_order": "none", "dimensions_of_bonding": 3, "is_polar": false, "nearest_neighbours_Å": {"Cu–S": 2.24, "Cu–Se": 2.36}, "neighbours": {"Cu1": "4 S (1 at 2.24 and 3 at 2.35 Å) [CuS₄, with angles of 93 and 123°]", "Cu2": "3 S at 2.33 Å and 1 Se at 2.36 Å [CuS₃Se tetrahedron, angles 98 to 120°]", "Se": "4 Cu at 2.36 Å", "S1": "4 Cu at 2.24 Å", "S2": "6 Cu (3 at 2.33 and 3 at 2.35 Å)"}, "shortest_distances_of_other_pairs_Å": {"Cu–Cu": 3.05}, "lowest_mixture_of_other_formulas": [{"formula": "Cu3S2", "space_group": "P-42_1m", "share_of_atoms": 0.714, "formation_energy_eV_per_atom": -0.267, "structure_is_by_analogy": true}, {"formula": "Cu3Se2S", "space_group": "Cmcm", "share_of_atoms": 0.214, "formation_energy_eV_per_atom": -0.239, "structure_is_from": "OQMD"}, {"formula": "CuS", "space_group": "R-3m", "share_of_atoms": 0.071, "formation_energy_eV_per_atom": -0.293, "structure_is_from": "our own calculations"}], "energy_above_that_mixture_meV_per_atom": 65}, "structure": {"cell": {"a": 9.759}, "sites": [["Cu", "16e", 0.3826, 0.3826, 0.3826], ["Cu", "16e", 0.8604, 0.8604, 0.8604], ["Se", "4a", 0, 0, 0], ["S", "4c", 0.25, 0.25, 0.25], ["S", "16e", 0.6231, 0.6231, 0.6231]], "relaxed_in": "r²SCAN", "before_relaxation": {"source": "a calculated one from the Alexandria database", "space_group": "F-43m", "cell": {"a": 9.829}, "sites": [["Cu", "16e", 0.382, 0.382, 0.382], ["Cu", "16e", 0.8602, 0.8602, 0.8602], ["Se", "4a", 0, 0, 0], ["S", "4c", 0.25, 0.25, 0.25], ["S", "16e", 0.6227, 0.6227, 0.6227]]}}, "notes_on_the_results": {"notes": ["Through its 4 S, Cu1 shares edges with 3 Cu, and corners with 12 Cu (Cu–S–Cu 95 to 176°). Through its 1 Se and 3 S, Cu2 shares edges with 3 Cu, and corners with 12 Cu (Cu–S/Se–Cu 95 to 176°).", "The CuS in the mixture lies 8 meV per atom below a measured form, which is in space group P6_3/mmc (COD 9009723).", "No lower state came from starting with parallel spins."]}, "run_times": {"relaxation_and_ground_state": ["The learned potential PET-MAD, first guess at the structure, which DFT may not use (14 atoms): 10 s on 4 vCPUs (AMD EPYC).", "r²SCAN single point, 5 runs (14 atoms): from 9 s (5×5×5 k-mesh, light settings) to 19 s (7×7×7 k-mesh) on 4 vCPUs (AMD EPYC), summing to 78 s.", "r²SCAN relaxation (14 atoms, 6×6×6 k-mesh, 4 steps): 7 s on 16 vCPUs (AMD EPYC).", "r²SCAN single point with band energies (14 atoms, 6×6×6 k-mesh, bands at 45 k-points): 23 s on 4 vCPUs (AMD EPYC).", "Together these used 9.3 vCPU-minutes."]}}